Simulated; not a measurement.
{"formula": "YFe2Co2B", "space_group": "Cmm2", "property": "altermagnetism and spin splitting", "method": {"name": "r²SCAN", "program": "dft", "known_error": "Its classing of a given order agreed with a second analysis for all 137 antiferromagnets in our tests, so it is as sure as the calculated order and structure."}, "notes": ["The remaining notes are on the crystal's structure and ground state.", "r²SCAN puts the magnetic metals Cr, Fe and Co too low in energy beside many of their compounds, so one that has been made can seem unstable, most of all where that element is among its competing phases.", "r²SCAN can give a metal moments that are too large, or that the real one lacks, and can choose the wrong order."], "structure": {"cell": {"a": 5.114, "b": 8.755, "c": 6.883}, "sites": [["Y", "2a", 0, 0, 0], ["Y", "2a", 0, 0, 0.4961], ["Fe", "4c", 0.25, 0.25, 0.7154], ["Fe", "4e", 0, 0.3343, 0.0079], ["Co", "2b", 0, 0.5, 0.2893], ["Co", "2b", 0, 0.5, 0.716], ["Co", "4c", 0.25, 0.25, 0.2901], ["B", "4e", 0, 0.3334, 0.4988]], "relaxed_in": "r²SCAN", "starting_structure": "a calculated one, made by putting other elements into a structure from the Materials Project or the Crystallography Open Database and relaxing it with the learned potential PET-OMat"}, "values": {"is_altermagnet": false, "largest_spin_moment_within_a_sphere_μB": 2.89}, "measured": ["Measured on YCo2Fe2B (P6/mmm): ordered moment 2 μB (for Fe, 300 K, 2c site, neutron diffraction).", "Measured on YCo2Fe2B (P6/mmm): ordered moment 1.3 μB (for Fe, 300 K, 6i site, neutron diffraction)."], "ground_state": {"method": "r²SCAN", "program": "dft", "energy_above_hull_meV_per_atom": 90, "magnetic_order": "antiferromagnetic"}, "notes_on_the_results": {"notes": ["In the calculated order, spins are parallel out to 2.90 Å, and opposed in all of the Co3–Fe1 pairs at 2.93 Å and in all of the Co1–Co2 pairs at 2.94 Å. An element's sites are numbered as they come in the structure. The real crystal's pattern can be another.", "It isn't an altermagnet, since a translation takes one spin's atoms to the other's, which makes the two spins' bands the same at every k-point. None of the orders that were searched is one."]}}